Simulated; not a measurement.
{"title": "GeCl₄(g) → GeCl₃* + Cl*, at the two atoms of one dimer (bare Si and bare Ge) on otherwise H-covered Si(001)-2×1", "sort": "dissociative adsorption", "process": "epitaxy on Si from the vapour, or its doping, pretreatment or contamination", "equation": "GeCl₄(g) → GeCl₃* + Cl*", "surface": "H-covered Si(001)-2×1: rows of dimers, eight to a cell. Each dangling bond bears H, except at the reacting site. The site is the two atoms of one dimer (Si and Ge), which are bare. What it costs to uncover a site isn't counted. In the equation, * marks a group on the surface.", "molecules": ["germanium tetrachloride"], "series": [{"series": "dissociative adsorption, as the reaction changes (crystal: Si; face: (001)-2×1; cover of the other sites: H; at the two atoms of one dimer (bare Si and bare Ge))", "what_changes": "the reaction", "here": "GeCl₄(g) → GeCl₃* + Cl*"}, {"series": "dissociative adsorption, as the site's atoms change (reaction: GeCl₄(g) → GeCl₃* + Cl*; crystal: Si; face: (001)-2×1; cover of the other sites: H; site: the two atoms of one dimer)", "what_changes": "the site's atoms", "here": "at the two atoms of one dimer (bare Si and bare Ge)"}, {"series": "dissociative adsorption, as the site changes (reaction: GeCl₄(g) → GeCl₃* + Cl*; crystal: Si; face: (001)-2×1; cover of the other sites: H; site's atoms: Si and Ge)", "what_changes": "the site", "here": "at the two atoms of one dimer (bare Si and bare Ge)"}], "method": {"slab": "The slab has 7 atomic layers, and was built at the bulk's r²SCAN+rVV10 lattice constants. Its lowest two layers are held, as is the underside's ending of H. The top's reconstruction and cover were chosen, and weren't tested against others. For this record DFT relaxed all but the 64 held atoms of the slab's 158 (GeSi₁₁₁H₄₆), in a periodic cell of 15.37 by 15.37 Å at 90° (2.36 nm²) that is 27.5 Å high.", "dft": "Plane-wave PAW DFT in our DFT code, with a cutoff of 510 eV (around which the plane waves fade out), the single k-point (0.25, 0.25), Gaussian smearing of 0.02 eV and a dipole correction. Each gas is one molecule in a box, at the same cutoff. Structures were converged on r²SCAN+rVV10's own forces, to 0.03 eV/Å unless a doubt says otherwise, by our optimiser, in which a learned potential only chooses the next point. Each energy is then a single point with a search for lower electronic states, magnetic ones included. The values in HSE06-D3(BJ), rev-vdW-DF2 and RPBE are such single points on r²SCAN+rVV10's structures, and not those methods' own minima or saddles. RPBE has no dispersion term, so can put a state that dispersion binds, as it does a large adsorbed molecule, far too high.", "search": "Paths were searched with the potential PET-MAD (PET-MAD-S 1.6, learned from r²SCAN without spin), with D3(BJ) added. From 2 choices of reacting atoms it relaxed 96 poses with the bonds half made, tried to climb from 4 of them to saddles, and drove the bonds from 10 other starts, and found 7 paths, repeats included. The choices were of these sorts: GeCl₃ goes to the Si atom and Cl to the Ge atom; GeCl₃ goes to the Ge atom and Cl to the Si atom. 3 of the lowest paths were then tried in DFT. The record gives one that runs downhill from the gas if there is one, and otherwise the lowest, preferring those without side reactions. Each saddle has a negative curvature in DFT, and was followed down on both sides. A lower path, or another reaction altogether, may exist. Any barrier between the gas and the path's start wasn't searched for in DFT.", "clusters": "A value “on a cluster” is the slab's in HSE06-D3(BJ), plus the named method's less HSE06-D3(BJ)'s on H12Cl4Ge2Si8, which is cut from each structure around the reacting atoms, with H on its 12 cut bonds. A gas is its own cluster. Those runs are our DFT code's, all-electron and scalar-relativistic, with the functionals in x2c-TZVPPall with added diffuse functions, and with no counterpoise correction. Whatever the cluster leaves out, such as most of a molecule's binding by dispersion, stays the hybrid's. As a test of the cut, the change from r²SCAN+rVV10 to HSE06-D3(BJ) in the reaction energy differs by 0.13 eV between cluster and slab, or 4% of that value.", "zero_point_terms": "They are harmonic, from the vibrations of 11 atoms at and around the reacting bonds, with all the others held. Each is for r²SCAN+rVV10's own states, and needn't suit a method whose value is between others.", "warnings": "The optimiser's points go through the program's interface for dynamics, which can warn of a trajectory's energy whenever the search jumps to an unrelated structure. A real change of electronic state at a given structure shows against its single point, and is then listed as a doubt."}, "known_errors": ["This sort of step missed our check against measurements. Against 3 measured activation energies of hydrides' and HCl's sticking on Si(001) and Ge(001), with zero-point terms added and the lowest of our mechanisms for each, r²SCAN+rVV10 was off by 0.33 eV on average (98% of their mean size), and too low in each. On the same structures the error was 0.26 eV (77%) in HSE06-D3(BJ), 0.21 eV (62%) in rev-vdW-DF2, 0.19 eV (57%) in RPBE. An apparent activation energy of sticking is only a rough measure of the saddle's energy from the gas.", "In 94 random steps of this kind, a second search with two to four times the tries found a path more than 0.1 eV lower, or one with no barrier, in 6, where barriers averaged 1.0 eV. Six slower ones hadn't ended, and neither search can find a mechanism that wasn't among its routes.", "On our structures, mostly of non-metals, VASP's single points repeated 133 of r²SCAN+rVV10's barriers to 0.008 eV on average (1% of their mean size), and 159 reaction energies to 0.012 eV (1%). A finer k-mesh moved such values by under 0.01 eV on average (under 1%), and by 0.17 eV at most.", "Energies are electronic ones, extrapolated to no smearing, with no zero-point, thermal or entropy terms and no spin–orbit coupling. They hold for this slab and coverage, and the slab's size wasn't varied for this case."], "reacting_bonds": {"site_and_mechanism": "GeCl₃ goes to the Ge atom and Cl to the Si atom", "bonds_to_form": ["Ge159–Ge12", "Cl160–Si11"], "bonds_to_break": ["Ge159–Cl160"]}, "outcome": "One saddle was found on the path.", "values": [{"quantity": "barrier", "definition": "The energy of the saddle less that of the path's start.", "eV": {"r²SCAN+rVV10": 0.09, "HSE06-D3(BJ)": 0.12, "rev-vdW-DF2": 0.06, "RPBE": 0.16, "ωB97M-V on a cluster": 0.18}, "agreement": "The slab's 3 methods with dispersion span 0.06 eV.", "zero_point_term_to_add_eV": {"r²SCAN+rVV10": 0.0}}, {"quantity": "saddle's energy from the gas", "definition": "The energy of the saddle less that of the reactants apart. It's negative where the saddle lies below the gas's level.", "eV": {"r²SCAN+rVV10": -0.33, "HSE06-D3(BJ)": -0.46, "rev-vdW-DF2": -0.37, "RPBE": 0.37, "ωB97M-V on a cluster": -0.39}, "agreement": "The slab's 3 methods with dispersion agree on the sign, and span 0.13 eV, or 39% of r²SCAN+rVV10's value. RPBE, without dispersion, has the opposite sign to r²SCAN+rVV10.", "zero_point_term_to_add_eV": {"r²SCAN+rVV10": 0.0}}, {"quantity": "reverse barrier", "definition": "The energy of the saddle less that of the path's end.", "eV": {"r²SCAN+rVV10": 2.74, "HSE06-D3(BJ)": 2.83, "rev-vdW-DF2": 2.5, "RPBE": 2.26, "ωB97M-V on a cluster": 2.87}, "agreement": "The slab's 3 methods with dispersion span 0.33 eV, or 12% of r²SCAN+rVV10's value.", "zero_point_term_to_add_eV": {"r²SCAN+rVV10": -0.03}}, {"quantity": "largest rise", "definition": "Each method's own largest rise from one state to a later one, between the reactants and the products, among the states that it calculated. In r²SCAN+rVV10 it's from the path's start to the saddle.", "eV": {"r²SCAN+rVV10": 0.09, "HSE06-D3(BJ)": 0.12, "rev-vdW-DF2": 0.06, "RPBE": 0.37, "ωB97M-V on a cluster": 0.18}, "agreement": "The slab's 3 methods with dispersion span 0.06 eV.", "zero_point_term_to_add_eV": {"r²SCAN+rVV10": 0.0}}, {"quantity": "adsorption energy", "definition": "The energy of the path's start less that of the reactants apart. It's negative where the gas binds, before it reacts. Only places near the reacting sites were searched.", "eV": {"r²SCAN+rVV10": -0.42, "HSE06-D3(BJ)": -0.59, "rev-vdW-DF2": -0.43, "RPBE": 0.2, "ωB97M-V on a cluster": -0.57}, "agreement": "The slab's 3 methods with dispersion agree on the sign, and span 0.17 eV, or 40% of r²SCAN+rVV10's value. RPBE, without dispersion, has the opposite sign to r²SCAN+rVV10.", "zero_point_term_to_add_eV": {"r²SCAN+rVV10": 0.01}}, {"quantity": "reaction energy", "definition": "The energy of the path's end less that of the reactants apart. It's negative where the step releases energy. The product is the minimum in which this path ends, and may not be the lowest.", "eV": {"r²SCAN+rVV10": -3.07, "HSE06-D3(BJ)": -3.29, "rev-vdW-DF2": -2.87, "RPBE": -1.89, "ωB97M-V on a cluster": -3.25}, "agreement": "The slab's 3 methods with dispersion agree on the sign, and span 0.42 eV, or 14% of r²SCAN+rVV10's value. RPBE, without dispersion, has the same sign as r²SCAN+rVV10.", "zero_point_term_to_add_eV": {"r²SCAN+rVV10": 0.03}}], "rate_constants": {"about": "log₁₀ of rates in s⁻¹ over one saddle at one site, by harmonic transition-state theory. Each takes its method's energies, and r²SCAN+rVV10's quantum vibrations of the atoms that the zero-point terms cover, with those under 50 cm⁻¹ raised to that. The spread is that of the methods with dispersion. It isn't the whole error, since tunnelling, other paths, anharmonic motion and the other atoms' entropy are left out. None is given where a barrier is too low for the theory, or from a molecule that the method binds by under 3kT. They haven't been checked against measurements, and aren't rates of growth or etching.", "tables": [{"of": "From the gas over the saddle. It's for a free site and an ideal gas at 1 Torr, and holds while adsorbed molecules mostly desorb again. None is given where they would mostly fill the site.", "rates": [{"celsius": 400, "log10_per_second": {"r²SCAN+rVV10": 3.5, "HSE06-D3(BJ)": 4.5, "rev-vdW-DF2": 3.7, "RPBE": -1.8, "ωB97M-V on a cluster": 3.9}, "spread_in_decades": 1.0}, {"celsius": 600, "log10_per_second": {"r²SCAN+rVV10": 3.1, "HSE06-D3(BJ)": 3.9, "rev-vdW-DF2": 3.3, "RPBE": -0.9, "ωB97M-V on a cluster": 3.4}, "spread_in_decades": 0.8}, {"celsius": 800, "log10_per_second": {"r²SCAN+rVV10": 2.9, "HSE06-D3(BJ)": 3.6, "rev-vdW-DF2": 3.1, "RPBE": -0.3, "ωB97M-V on a cluster": 3.2}, "spread_in_decades": 0.7}, {"celsius": 1000, "log10_per_second": {"r²SCAN+rVV10": 2.8, "HSE06-D3(BJ)": 3.4, "rev-vdW-DF2": 3.0, "RPBE": 0.1, "ωB97M-V on a cluster": 3.1}, "spread_in_decades": 0.6}]}, {"of": "From the path's start over the saddle. The molecule can desorb instead, so this doesn't rank gases by how readily they react.", "rates": [{"celsius": 400, "log10_per_second": {"r²SCAN+rVV10": 11.6, "HSE06-D3(BJ)": 11.4, "rev-vdW-DF2": 11.8, "RPBE": null, "ωB97M-V on a cluster": 10.9}, "spread_in_decades": 0.9}, {"celsius": 600, "log10_per_second": {"r²SCAN+rVV10": 11.8, "HSE06-D3(BJ)": 11.6, "rev-vdW-DF2": 11.9, "RPBE": null, "ωB97M-V on a cluster": 11.2}, "spread_in_decades": 0.7}, {"celsius": 800, "log10_per_second": {"r²SCAN+rVV10": 11.8, "HSE06-D3(BJ)": 11.7, "rev-vdW-DF2": 12.0, "RPBE": null, "ωB97M-V on a cluster": 11.4}, "spread_in_decades": 0.6}, {"celsius": 1000, "log10_per_second": {"r²SCAN+rVV10": 11.9, "HSE06-D3(BJ)": 11.8, "rev-vdW-DF2": 12.0, "RPBE": null, "ωB97M-V on a cluster": 11.6}, "spread_in_decades": 0.4}]}, {"of": "Backwards from the path's end over the saddle.", "rates": [{"celsius": 400, "log10_per_second": {"r²SCAN+rVV10": -7.5, "HSE06-D3(BJ)": -8.2, "rev-vdW-DF2": -5.8, "RPBE": -3.9, "ωB97M-V on a cluster": -8.5}, "spread_in_decades": 2.7}, {"celsius": 600, "log10_per_second": {"r²SCAN+rVV10": -2.8, "HSE06-D3(BJ)": -3.4, "rev-vdW-DF2": -1.5, "RPBE": -0.1, "ωB97M-V on a cluster": -3.6}, "spread_in_decades": 2.1}, {"celsius": 800, "log10_per_second": {"r²SCAN+rVV10": 0.1, "HSE06-D3(BJ)": -0.3, "rev-vdW-DF2": 1.2, "RPBE": 2.4, "ωB97M-V on a cluster": -0.5}, "spread_in_decades": 1.7}, {"celsius": 1000, "log10_per_second": {"r²SCAN+rVV10": 2.1, "HSE06-D3(BJ)": 1.8, "rev-vdW-DF2": 3.1, "RPBE": 4.0, "ωB97M-V on a cluster": 1.6}, "spread_in_decades": 1.5}]}]}, "notes": ["HSE06-D3(BJ)'s values, and those on a cluster that build on them, are less sure, since the program warned of the surface before the step and the path's start (dispersion reference change)."], "states": {"about": "All of these are r²SCAN+rVV10's, unless a key names another method. An atom's number is its place in the cell, and a bonded neighbour is any atom within about 1.3 times the sum of the covalent radii, which at a saddle can be a mere contact. Energies count from the surface before the step, with any arriving gas far away. An imaginary wavenumber is from DFT's curvature along a direction that the optimiser's model gave, so its size is a lower limit. Bader's charges are left out where their basins were doubtful, and on a slab with covalent bonds between like atoms, where their signs can mislead. Löwdin's are on another scale, and are too positive by the electrons that their orbitals miss, as their mean shows. A slab's gap and edges are those of the whole thin slab at its k-points, surface states and underside included, so they aren't the material's own. Those points omit Γ, so they can overstate even the slab's gap, and serve only to compare states. Where a molecule has no bound empty level, its LUMO is a state of its box. The dipole is the whole cell's, and is positive where its positive end is on top.", "in_order": [{"state": "the surface before the step", "is": "a minimum", "bonded_neighbours_Å": {"Si11": "Si23 2.33, Si27 2.33, Ge12 2.40", "Ge12": "Si11 2.40, Si24 2.46, Si28 2.46"}, "loewdin_charges_e": {"Si11": 0.26, "Ge12": -0.19, "mean of all atoms": 0.04}, "gap_eV": {"r²SCAN+rVV10": 1.22, "HSE06-D3(BJ)": 1.63}, "band_edges_from_the_vacuum_eV": {"r²SCAN+rVV10": {"highest_filled": -5.27, "lowest_empty": -4.05}, "HSE06-D3(BJ)": {"highest_filled": -5.46, "lowest_empty": -3.83}}, "dipole_e_Å": 0.15}, {"state": "the arriving gas", "is": "a molecule of GeCl₄", "lengths_Å": {"Ge159–Cl160": 2.11}, "bonded_neighbours_Å": {"Ge159": "Cl160 2.11, Cl161 2.11, Cl162 2.11, Cl163 2.11", "Cl160": "Ge159 2.11"}, "loewdin_charges_e": {"Ge159": 1.06, "Cl160": -0.19, "mean of all atoms": 0.06}, "homo_lumo_gap_eV": {"r²SCAN+rVV10": 5.29, "HSE06-D3(BJ)": 6.33}}, {"state": "the path's start", "is": "a minimum", "energy_eV": -0.42, "lengths_Å": {"Ge159–Ge12": 4.24, "Cl160–Si11": 2.96, "Ge159–Cl160": 2.15}, "bonded_neighbours_Å": {"Si11": "Si27 2.33, Si23 2.33, Ge12 2.43", "Ge12": "Si11 2.43, Si24 2.46, Si28 2.46", "Ge159": "Cl161 2.11, Cl162 2.11, Cl163 2.11, Cl160 2.15", "Cl160": "Ge159 2.15"}, "loewdin_charges_e": {"Si11": 0.26, "Ge12": -0.23, "Ge159": 1.04, "Cl160": -0.15, "mean of all atoms": 0.04}, "gap_eV": {"r²SCAN+rVV10": 1.38, "HSE06-D3(BJ)": 1.8}, "dipole_e_Å": 0.37}, {"state": "the saddle", "is": "a saddle", "energy_eV": -0.33, "lengths_Å": {"Ge159–Ge12": 3.57, "Cl160–Si11": 2.43, "Ge159–Cl160": 2.25}, "angles_deg": {"Cl160–Ge159–Ge12": 77, "Ge159–Cl160–Si11": 107}, "imaginary_wavenumber_per_cm": 91, "bonded_neighbours_Å": {"Si11": "Si23 2.34, Si27 2.34, Cl160 2.43, Ge12 2.44", "Ge12": "Si11 2.44, Si24 2.45, Si28 2.45", "Ge159": "Cl162 2.12, Cl161 2.12, Cl163 2.13, Cl160 2.25", "Cl160": "Ge159 2.25, Si11 2.43"}, "loewdin_charges_e": {"Si11": 0.26, "Ge12": -0.26, "Ge159": 0.99, "Cl160": -0.07, "mean of all atoms": 0.04}, "gap_eV": {"r²SCAN+rVV10": 0.83, "HSE06-D3(BJ)": 1.31}, "dipole_e_Å": 0.34}, {"state": "the path's end", "is": "a minimum", "energy_eV": -3.07, "lengths_Å": {"Ge159–Ge12": 2.44, "Cl160–Si11": 2.07, "Ge159–Cl160": 4.41}, "bonded_neighbours_Å": {"Si11": "Cl160 2.07, Si27 2.35, Si23 2.35, Ge12 2.46", "Ge12": "Si24 2.39, Si28 2.39, Si11 2.46, Ge159 2.44", "Ge159": "Cl163 2.15, Cl162 2.17, Cl161 2.17, Ge12 2.44", "Cl160": "Si11 2.07"}, "loewdin_charges_e": {"Si11": 0.41, "Ge12": -0.1, "Ge159": 0.8, "Cl160": -0.22, "mean of all atoms": 0.04}, "gap_eV": {"r²SCAN+rVV10": 1.96, "HSE06-D3(BJ)": 2.41}, "dipole_e_Å": -0.3}]}, "structures": {"about": "Positions in Å of the reacting groups and the atoms that hold them, with the vacuum along +z. The slab is periodic in its plane, so two bonded atoms may be printed a cell apart. The minima and saddles are r²SCAN+rVV10's.", "the path's start": "Si11 8.73 7.69 14.61; Ge12 11.03 7.69 15.37; Si23 7.79 5.73 13.74; Si24 11.42 5.82 13.81; Si27 7.79 9.64 13.74; Si28 11.42 9.55 13.81; Ge159 8.36 7.70 18.66; Cl160 6.99 7.69 17.01; Cl161 9.53 5.95 18.57; Cl162 9.54 9.44 18.55; Cl163 7.22 7.71 20.43", "the saddle": "Si11 8.61 7.69 14.71; Ge12 10.97 7.69 15.32; Si23 7.79 5.72 13.74; Si24 11.42 5.81 13.81; Si27 7.79 9.65 13.74; Si28 11.42 9.56 13.81; Ge159 9.20 7.69 18.42; Cl160 7.55 7.69 16.89; Cl161 10.26 5.85 18.44; Cl162 10.26 9.52 18.44; Cl163 8.00 7.69 20.18", "the path's end": "Si11 8.33 7.69 14.96; Ge12 10.79 7.69 14.94; Si23 7.79 5.74 13.75; Si24 11.44 5.71 13.76; Si27 7.79 9.63 13.75; Si28 11.44 9.66 13.76; Ge159 11.95 7.68 17.09; Cl160 7.55 7.69 16.88; Cl161 13.28 5.97 17.22; Cl162 13.27 9.40 17.24; Cl163 10.79 7.67 18.89"}, "run_times": ["relaxations with the learned potential PET-MAD and D3(BJ) (158 atoms): 25 s on 8 vCPUs (Intel Xeon).", "r²SCAN+rVV10 relaxation in our DFT code, with the learned potential PET-MAD choosing the steps, 5 runs (158 to 163 atoms): 40 to 125 s each on 16 vCPUs (AMD EPYC).", "r²SCAN+rVV10 single point in our DFT code, with a search for lower electronic states, 8 runs (158 to 163 atoms): 86 to 173 s each on 16 vCPUs (AMD EPYC).", "search for the step's paths with the learned potential PET-MAD and D3(BJ) (163 atoms): 4,154 s on 16 vCPUs (AMD EPYC).", "r²SCAN+rVV10 relaxation of a molecule in our DFT code, with the learned potential PET-MAD choosing the steps (5 atoms): 18 s on 8 vCPUs (AMD EPYC).", "r²SCAN+rVV10 single point of a molecule in our DFT code, with a search for lower electronic states (5 atoms): 20 s on 8 vCPUs (AMD EPYC).", "r²SCAN+rVV10 search for saddles and their ends in our DFT code, with the learned potential PET-MAD choosing the steps (163 atoms): 2,388 s on 16 vCPUs (AMD EPYC).", "rev-vdW-DF2 single point of a molecule in our DFT code, with a search for lower electronic states (5 atoms): 14 s on 8 vCPUs (AMD EPYC).", "RPBE single point of a molecule in our DFT code, with a search for lower electronic states (5 atoms): 8 s on 8 vCPUs (AMD EPYC).", "HSE06-D3(BJ) single point of a molecule in our DFT code, with a search for lower electronic states (5 atoms): 18 s on 8 vCPUs (AMD EPYC).", "rev-vdW-DF2 single point in our DFT code, with a search for lower electronic states (158 atoms): 63 s on 16 vCPUs (AMD EPYC).", "RPBE single point in our DFT code, with a search for lower electronic states (158 atoms): 65 s on 16 vCPUs (AMD EPYC).", "HSE06-D3(BJ) single point in our DFT code, with a search for lower electronic states (158 atoms): 22 s on one H200.", "rev-vdW-DF2 single points on 3 structures in our DFT code, with a search for lower electronic states (163 atoms): 369 s on 16 vCPUs (AMD EPYC).", "RPBE single points on 3 structures in our DFT code, with a search for lower electronic states (163 atoms): 282 s on 16 vCPUs (AMD EPYC).", "HSE06-D3(BJ) single points on 3 structures in our DFT code, with a search for lower electronic states (163 atoms): 63 s on one H200.", "r²SCAN+rVV10 force constants by finite differences in our DFT code, 4 runs (158 to 163 atoms): 364 to 1,339 s each on 16 vCPUs (AMD EPYC).", "r²SCAN+rVV10 force constants by finite differences in our DFT code (5 atoms): 67 s on 8 vCPUs (AMD EPYC).", "single points of a molecule or a capped cluster in HSE06-D3(BJ), ωB97M-V, r²SCAN+rVV10, in a triple-zeta basis, in our DFT code, 5 runs (5 to 26 atoms): 5 to 74 s each on 8 vCPUs (AMD EPYC)."]}